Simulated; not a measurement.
{"conductor": "Mo (bcc)", "boundary": "Σ3 (111)[1-10] symmetric tilt boundary", "disorientation_deg": 60.0, "guest": "Si", "series": ["The resistance that guests add to the Σ3 (111)[1-10] symmetric tilt boundary of Mo (bcc)", "The resistance that Si adds to conductors' grain boundaries"], "method": "Landauer transmission at zero bias between two semi-infinite perfect crystals, from plane-wave PAW DFT in our DFT code, in r²SCAN, PBEsol and LAK (the meta-GGA of Lebeda, Aschebrock and Kümmel), all on one structure. The junction's potential comes from a slab of 53 atoms, with about 15 Å or more of each crystal, k-points that span 38 Å or more, a Gaussian smearing of 0.1 eV and no search for lower electronic states. The program then solved that slab again with Fermi–Dirac occupations at 300 K, on k-points that it chose for an error of 1% in the resistance (1066 inequivalent ones in r²SCAN, where the table of runs counts the first run's). Each crystal's potential comes from a bulk run of its own. The plane waves fade out smoothly around 450 eV in r²SCAN, 300 eV in PBEsol and 570 eV in LAK. The conductance per area, G, is averaged over the electrons' energies at 300 K, with the atoms at rest, and is summed over 1,241 inequivalent k-points in r²SCAN, which the program refined. With G₁ and G₂ the perfect crystals' ballistic conductances, the specific resistance is 1/G − (1/G₁ + 1/G₂)/2, a formula that takes the arriving electrons' directions to be randomised. 1 fΩ m² is 10⁻¹⁵ Ω m². Those sizes and methods are of the cell with 5.82 guests per nm². The clean boundary has the same cutoffs, in its own repeat.", "structure_found_by": "The clean boundary is flat, ordered and at 0 K. 2,861 trials on interatomic potentials, ranked by the learned potential PET-MAD, proposed its forms. r²SCAN relaxed the best in a periodic bicrystal, whose boundaries are about 14 Å apart, and this is the lowest that ended soundly, or the simplest that ties with it. It was then set between two perfect crystals at r²SCAN's lattice, which were held at the offset of that bicrystal's grains, and r²SCAN relaxed the 19 Å between them again, in a slab with about 7 Å or more of each. At 1.45 guests per nm², a learned potential proposed the guest's sites, r²SCAN relaxed 7 of them, and the lowest sound one was taken. Each denser cell starts from that site in a smaller repeat, with no new search, so it needn't be the lowest form at its coverage, and whether it would form wasn't calculated. Every cell was relaxed as a bicrystal with guests at one of its two boundaries, whose grains could part and slide, and then between perfect crystals as the clean one was. The guests are an ordered array, and not a random one. The dilute guest had no moment over 0.1 μB, so no cell has spin.", "tests": "On 15 ordered grain boundaries in 11 conductors, 25 Å of each crystal in the slab changed the resistance by at most 0.5%. Relaxing a region about 10 Å thicker around each of those boundaries changed its resistance by at most 2%. As a second code, SIESTA with TBtrans repeated 200 of our smaller ordered boundaries in PBEsol, on the same structures and by the same formula. Of those, 95 had a guest, and 183 were drawn at random. It gave no result on 2 more. Our DFT code's whole resistance differed from SIESTA's by a median 1.3%, and by at most 20%. In seven null tests, in which the guest was the host's own atom in a shaken supercell, the resistance came within 1.5% of the clean boundary's, and our margin for a real change is twice that. Without the refined run, what the guests add in the main method moved by a median 0.2% of the clean boundary's resistance, and by at most 3%, in 51 cells of 19 cases. A null test at copper's coherent twin was then 3.6% off, so without that run the margin is 7% at a boundary that reflects under a tenth.", "lab_check": "We found no usable measurement of what a known amount of an impurity adds to a boundary's resistance. On elemental metals' clean boundaries this method missed its lab check, as in earlier studies, since real polycrystals resisted up to several times as much.", "the_dilute_site": {"about": "In r²SCAN, PBEsol and RPBE, on r²SCAN's structures, scaled to each method's lattice, at a fixed length and at 0 K. A negative energy favours the boundary over the guest's lowest site in the bulk. In 20 tests, twice the area moved such an energy by about 0.04 eV on average (3 to 6% of the mean size), and by 0.2 eV at most. The lab check above isn't of these energies.", "sort": "in place of Mo", "distance_from_the_boundary's_plane_A": 1.37, "segregation_energy_eV": {"r²SCAN": -0.96, "PBEsol": -0.81, "RPBE": -0.86}}, "by_coverage": [{"guests_per_nm2": 1.45, "guests'_spacing_along_their_rows_and_between_those_A": [8.9, 7.7], "results": {"r²SCAN": {"specific_resistance_fOhm_m2": 0.896, "conductance_per_fOhm_m2": 0.581, "perfect_crystal's_ballistic_conductance_per_fOhm_m2": 1.21, "percent_of_channels_reflected": 52.1, "program's_estimate_of_the_k_sum's_error_in_the_conductance_percent": 0.8}, "PBEsol": {"specific_resistance_fOhm_m2": 0.862, "conductance_per_fOhm_m2": 0.6024, "perfect_crystal's_ballistic_conductance_per_fOhm_m2": 1.25, "percent_of_channels_reflected": 52.0, "program's_estimate_of_the_k_sum's_error_in_the_conductance_percent": 0.9}, "LAK": {"specific_resistance_fOhm_m2": 0.943, "conductance_per_fOhm_m2": 0.5543, "perfect_crystal's_ballistic_conductance_per_fOhm_m2": 1.16, "percent_of_channels_reflected": 52.3, "program's_estimate_of_the_k_sum's_error_in_the_conductance_percent": 0.9}}, "clean_boundary's_specific_resistance_fOhm_m2": {"r²SCAN": 0.785, "PBEsol": 0.77, "LAK": 0.804}, "added_resistance_fOhm_m2": {"r²SCAN": 0.111, "PBEsol": 0.093, "LAK": 0.139}, "added_as_percent_of_the_clean": {"r²SCAN": 14, "PBEsol": 12, "LAK": 17}, "agreement": "All 3 methods with a value have it raise the resistance, by 12% to 17%.", "in_r²SCAN": {"guest's_neighbours_within_1.25_times_its_shortest_bonds_A": {"Mo": [2.43, 2.47, 2.61, 2.63, 2.63, 2.76, 2.77, 2.9, 2.9, 2.95]}, "widening_over_the_clean_boundary_A": -0.08, "grains'_slide_from_the_start_A": 0.19, "largest_change_in_a_distance_under_3.5_A_from_the_start_A": 0.1, "guest's_Bader_charge_e": -0.66}}, {"guests_per_nm2": 2.91, "guests'_spacing_along_their_rows_and_between_those_A": [4.5, 7.7], "results": {"r²SCAN": {"specific_resistance_fOhm_m2": 0.983, "conductance_per_fOhm_m2": 0.5527, "perfect_crystal's_ballistic_conductance_per_fOhm_m2": 1.21, "percent_of_channels_reflected": 54.3, "program's_estimate_of_the_k_sum's_error_in_the_conductance_percent": 0.7}, "PBEsol": {"specific_resistance_fOhm_m2": 0.938, "conductance_per_fOhm_m2": 0.5758, "perfect_crystal's_ballistic_conductance_per_fOhm_m2": 1.25, "percent_of_channels_reflected": 54.0, "program's_estimate_of_the_k_sum's_error_in_the_conductance_percent": 0.8}, "LAK": {"specific_resistance_fOhm_m2": 1.05, "conductance_per_fOhm_m2": 0.5242, "perfect_crystal's_ballistic_conductance_per_fOhm_m2": 1.16, "percent_of_channels_reflected": 54.9, "program's_estimate_of_the_k_sum's_error_in_the_conductance_percent": 0.8}}, "clean_boundary's_specific_resistance_fOhm_m2": {"r²SCAN": 0.785, "PBEsol": 0.77, "LAK": 0.804}, "added_resistance_fOhm_m2": {"r²SCAN": 0.198, "PBEsol": 0.169, "LAK": 0.244}, "added_as_percent_of_the_clean": {"r²SCAN": 25, "PBEsol": 22, "LAK": 30}, "agreement": "All 3 methods with a value have it raise the resistance, by 22% to 30%.", "in_r²SCAN": {"guest's_neighbours_within_1.25_times_its_shortest_bonds_A": {"Mo": [2.41, 2.46, 2.59, 2.64, 2.64, 2.8, 2.81, 2.9, 2.91, 2.93]}, "widening_over_the_clean_boundary_A": -0.13, "grains'_slide_from_the_start_A": 0.19, "largest_change_in_a_distance_under_3.5_A_from_the_start_A": 0.12, "guest's_Bader_charge_e": -0.61}}, {"guests_per_nm2": 5.82, "guests'_spacing_along_their_rows_and_between_those_A": [4.5, 3.9], "doubts": ["Some of these results are doubtful; see the notes after them."], "results": {"r²SCAN": {"specific_resistance_fOhm_m2": 1.53, "conductance_per_fOhm_m2": 0.4244, "perfect_crystal's_ballistic_conductance_per_fOhm_m2": 1.21, "percent_of_channels_reflected": 64.9, "program's_estimate_of_the_k_sum's_error_in_the_conductance_percent": 0.7}, "PBEsol": {"specific_resistance_fOhm_m2": 1.39, "conductance_per_fOhm_m2": 0.4573, "perfect_crystal's_ballistic_conductance_per_fOhm_m2": 1.25, "percent_of_channels_reflected": 63.4, "program's_estimate_of_the_k_sum's_error_in_the_conductance_percent": 0.8}, "LAK": {"specific_resistance_fOhm_m2": 1.71, "conductance_per_fOhm_m2": 0.3893, "perfect_crystal's_ballistic_conductance_per_fOhm_m2": 1.16, "percent_of_channels_reflected": 66.5, "program's_estimate_of_the_k_sum's_error_in_the_conductance_percent": 0.7}}, "clean_boundary's_specific_resistance_fOhm_m2": {"r²SCAN": 0.785, "PBEsol": 0.77, "LAK": 0.804}, "added_resistance_fOhm_m2": {"r²SCAN": 0.745, "PBEsol": 0.617, "LAK": 0.904}, "added_as_percent_of_the_clean": {"r²SCAN": 95, "PBEsol": 80, "LAK": 112}, "agreement": "All 3 methods with a value have it raise the resistance, by 80% to 112%.", "in_r²SCAN": {"guest's_neighbours_within_1.25_times_its_shortest_bonds_A": {"Mo": [2.4, 2.44, 2.58, 2.63, 2.63, 2.76, 2.76, 2.88, 2.88, 2.95]}, "widening_over_the_clean_boundary_A": -0.23, "grains'_slide_from_the_start_A": 0.18, "largest_change_in_a_distance_under_3.5_A_from_the_start_A": 0.14, "guest's_Bader_charge_e": -0.56}, "notes_on_the_results": {"doubts": ["In the transmission's longer slab r²SCAN leaves a force of 0.12 eV/Å on a relaxed atom."]}}], "the_boundary": {"about": "In r²SCAN, for the clean boundary in the periodic bicrystal. A bond joins atoms within 3.8 Å. An atom is disturbed if its neighbours lie, as a root mean square, over a tenth of the shortest bond from their places in either grain.", "lattice_constants_A": [3.151, 3.151, 3.151], "energy_J_m2": 2.026, "excess_volume_A3_per_A2": 0.26, "repeat's_area_A2": 17.2, "the_boundary's_plane_is": "no mirror or glide plane", "disturbed_atoms_per_nm2": 29.1, "net_bonds_missing_per_nm2": 23.3, "shortest_distances_A": {"bicrystal": {"Mo–Mo": 2.44}, "bulk": {"Mo–Mo": 2.73}}}, "structure_at_5.82_guests_per_nm2": {"guest's_place_among_the_atoms_between_counted_from_0": 11, "repeat_in_the_plane_A": [[4.4559, 0.0, 0.0], [2.2279, 3.8589, 0.0]], "lower_crystal": {"fills_the_heights_below_A": 4.225, "vectors_A": [[2.2279, -3.8589, 0.0], [4.4559, 0.0, 0.0], [2.2279, -1.2863, 0.9096]], "atoms_A": [["Mo", 1.05, 0.809, 6.499]]}, "atoms_between_A": [["Mo", 5.505, 3.382, 4.685], ["Mo", 3.277, 2.096, 5.577], ["Mo", 1.049, 0.809, 6.488], ["Mo", 5.505, 3.384, 7.403], ["Mo", 3.277, 2.098, 8.325], ["Mo", 1.049, 0.815, 9.228], ["Mo", 5.504, 3.382, 10.111], ["Mo", 3.276, 2.103, 11.058], ["Mo", 1.048, 0.806, 11.96], ["Mo", 5.504, 3.395, 12.767], ["Mo", 3.277, 2.001, 13.767], ["Si", 5.505, 2.91, 15.115], ["Mo", 1.049, 0.373, 15.578], ["Mo", 3.277, 1.671, 16.464], ["Mo", 5.506, 2.967, 17.554], ["Mo", 1.05, 0.396, 18.346], ["Mo", 3.278, 1.682, 19.277], ["Mo", 5.506, 2.972, 20.2], ["Mo", 1.05, 0.401, 21.11], ["Mo", 3.278, 1.688, 22.005], ["Mo", 5.506, 2.974, 22.921]], "upper_crystal": {"fills_the_heights_above_A": 23.378, "vectors_A": [[-2.2279, 3.8589, 0.0], [-4.4559, 0.0, 0.0], [-2.2279, 1.2863, 0.9096]], "atoms_A": [["Mo", 5.506, 2.976, 20.194]]}}, "run_times": ["r²SCAN relaxation between two leads, in our DFT code, 2 runs (37 atoms): 48 to 53 s each on 16 vCPUs (AMD EPYC).", "r²SCAN relaxation of a bicrystal and its third vector, in our DFT code, 2 runs (120 atoms): 15 to 18 s each on one H200.", "r²SCAN relaxation between two leads, in our DFT code, 2 runs (74 to 148 atoms): 16 to 23 s each on one H200.", "r²SCAN transmission in our DFT code, 3 runs (53 to 212 atoms): 261 to 6,906 s each on one H200.", "PBEsol transmission in our DFT code, 2 runs (106 to 212 atoms): 384 to 2,892 s each on one H200.", "LAK transmission in our DFT code, 2 runs (106 to 212 atoms): 1,884 to 6,519 s each on one H200.", "r²SCAN transmission in our DFT code, 2 runs (53 atoms): 563 to 13,320 s each on 32 vCPUs (AMD EPYC).", "PBEsol transmission in our DFT code, 2 runs (53 atoms): 5,355 to 6,856 s each on 32 vCPUs (AMD EPYC).", "LAK transmission in our DFT code, 2 runs (53 atoms): 22,332 to 22,974 s each on 32 vCPUs (AMD EPYC).", "r²SCAN relaxation of a bicrystal and its third vector, in our DFT code, 4 runs (30 to 60 atoms): 35 to 135 s each on 16 vCPUs (AMD EPYC)."]}